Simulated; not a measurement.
{"formula": "YNbGe", "space_group": "P4/nmm", "property": "Bader charges", "method": {"name": "r²SCAN, with Bader's analysis of the density", "program": "our DFT code", "known_error": "In our tests on over 100 crystals, our DFT code's and VASP's mean charges of an element differed by 0.01 e in the median, and by about 0.3 e at most, in perchlorates, where our DFT code's match a calculation with all the electrons."}, "notes": ["A Bader charge is not an oxidation state: in a salt it's usually smaller, and in an alloy it also counts how the atoms share the space.", "Our own script averages the atoms' charges, and gives any maximum of the density on a bond between two like atoms of a non-metal or metalloid to those atoms.", "Electrons between the atoms, as in an electride, count as an atom's unless the density has a maximum there.", "The remaining notes are on the crystal's structure and ground state.", "r²SCAN can give a metal moments that are too large, or that the real one lacks, and can choose the wrong order."], "structure": {"origin_choice": 2, "cell": {"a": 4.015, "c": 7.903}, "sites": [["Y", "2c", 0.25, 0.25, 0.353], ["Nb", "2a", 0.75, 0.25, 0], ["Ge", "2c", 0.25, 0.25, 0.758]], "relaxed_in": "r²SCAN", "starting_structure": "a calculated one from the Open Quantum Materials Database"}, "values": {"mean_charges_e": {"Y": 1.51, "Nb": 0.41, "Ge": -1.92}, "mean_basin_volumes_Å3": {"Y": 17.4, "Nb": 18.1, "Ge": 28.2}}, "ground_state": {"method": "r²SCAN", "program": "our DFT code", "energy_above_hull_meV_per_atom": 0, "magnetic_order": "ferromagnetic"}, "run_times": {"this_property": ["Our DFT code, r²SCAN single point with Bader charges (6 atoms, 648 k-points, spin-polarised): 46 s on 4 vCPUs (AMD EPYC)."]}}